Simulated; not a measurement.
{"formula": "Yb3TaO6", "space_group": "C2/m", "property": "magnetic ground state among collinear orders", "method": {"name": "r²SCAN", "program": "dft", "known_error": "On compounds of Ce, Yb and the actinides in our tests, it told rightly whether a magnet has a net moment or is an antiferromagnet in 29 of 41, and gave moments to 30 of 43 that have no magnetic order. Its competing phases and elements may have used any of our builds. Put on one zero, their energies agreed within 0.13 meV per atom in nine of ten, but about one magnetic run in fifty ended in another state."}, "notes": ["The moments are spins alone, and a site's is that within a sphere whose radius is about 0.4 of its atom's shortest bond.", "A label such as Yb1 counts that element's sites, in the structure's order.", "The values with spin–orbit coupling rest on a further run, with no atom moved and the spins started along c. All the others leave it out.", "r²SCAN binds trivalent Yb too weakly, by about 0.6 eV for each Yb atom beyond its usual error, and divalent YbCl₂ by 0.4, in our tests against measurement. It also puts Yb's filled 4f levels too high, which narrows the gap of a compound of divalent Yb or closes it.", "r²SCAN can give a metal moments that are too large, or that the real one lacks, and can choose the wrong order."], "caution": "Some of these results are doubtful; see the notes after them.", "values": {"magnetic_order": "ferromagnetic", "kind_of_order_is_decided_in_this_method": false, "net_moment_μB_per_formula_unit": 1.0, "magnetisation_T": 0.088, "site_moments_μB": {"Yb1": 0.48, "Yb2": 0.27}, "spin_polarisation_at_fermi_level_percent": -100, "whole_band_gap_of_the_insulating_spin_eV": 1.25, "with_spin_orbit": {"sizes_of_spin_moments_μB": {"Yb": {"from": 0.18, "to": 0.36}}, "net_spin_moment_μB_per_formula_unit": 0.69}, "without_it_on_the_same_k_points": {"sizes_of_spin_moments_μB": {"Yb": {"from": 0.27, "to": 0.48}}, "net_spin_moment_μB_per_formula_unit": 1.0}, "list_of_orders": [{"order": "parallel spins", "energy_meV_per_magnetic_atom": 0}, {"order": "spins opposed in 1/3 of the Yb1–Yb1 pairs at 5.67 Å, all at 5.75 Å and half at 5.79 Å", "energy_meV_per_magnetic_atom": 1.0}, {"order": "spins opposed in 2/3 of the Yb1–Yb1 pairs at 5.67 Å, all at 5.75 Å and half at 5.79 Å", "energy_meV_per_magnetic_atom": 1.3}, {"order": "spins opposed in 1/3 of the Yb1–Yb1 pairs at 5.67 Å, none at 5.75 Å and all at 5.79 Å", "energy_meV_per_magnetic_atom": 1.8}, {"order": "spins opposed in all of the Yb1–Yb1 pairs at 5.67 Å, none at 5.75 Å and none at 5.79 Å", "energy_meV_per_magnetic_atom": 2.7}]}, "structure": {"cell": {"a": 9.788, "b": 5.748, "c": 5.664, "beta": 123.73}, "sites": [["Yb", "2a", 0, 0, 0], ["Yb", "4i", 0.2479, 0, 0.7137], ["Ta", "2d", 0, 0.5, 0.5], ["O", "4i", 0.2736, 0, 0.1413], ["O", "8j", 0.0755, 0.2598, 0.3435]], "relaxed_in": "r²SCAN", "starting_structure": "a calculated one from the Alexandria database"}, "ground_state": {"method": "r²SCAN", "program": "dft", "energy_above_hull_meV_per_atom": 78}, "notes_on_the_results": {"notes": ["By their coarse meshes of k-points, the list's energies can be several meV off.", "The polarisation is averaged over about 0.1 eV, and is negative since it favours the minority spin.", "The crystal lies 78 meV per atom above another structure of this formula, one built by analogy with a form of Ca₃WO₆, in space group R-3.", "The magnetic order is undecided, since the lowest states are too close to rank with confidence. One of them has opposed spins and no net moment, and the values are for another. The pairs that O bridges at over 140° are Yb–O–Yb at 5.75 Å (143°).", "This is the lowest state found from eight collinear starts. The list's distances and energies, per Yb, are from rougher runs with fewer k-points, on the structure relaxed from parallel spins. With the full k-points, and relaxed only where that promised a gain, the best other state lies 1.0 meV per Yb higher. The list leaves out further states, from +2.0 up.", "It is a half-metal, with its gap in the majority spin.", "With an open 4f shell on Yb, the crystal may really have a gap: in our tests r²SCAN left none in NaYbS₂, to which HSE06 gave 2.2 eV.", "Spin–orbit coupling takes the ground state's density of states at the Fermi level from 1.23 to 1.62 per eV per atom. So large a change may come from a sharp peak, and is then unreliable."]}}